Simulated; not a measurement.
{"formula": "BaCa2YPd", "space_group": "P4/mmm", "property": "optical response and colour of a metal", "method": {"name": "r²SCAN", "program": "dft", "known_error": "In our tests on 21 metals, its reflectance near 633 nm missed the measured one by 4 percentage points in the median, but by 19 to 28 in copper, TiN and AuAl₂, and in an earlier test by 38 in VN."}, "notes": ["The spectrum is that of independent particles, without local fields or spin–orbit coupling. The free electrons' damping isn't calculated, but taken as 0.1 eV. The transitions between bands are smeared by 0.1 eV, and their lifetimes, which would smooth peaks and dips, are left out.", "A reflectance is a flat surface's at normal incidence, and the colour is that of its mirror reflection in daylight. They and ε are means over polarisations. The film is free-standing and has that mean ε, and the sunlight is AM1.5G. The sphere is far smaller than the wavelength, and a value for a range is a mean over photon energy.", "The lowest plasmon is taken as the first energy at which ε₁ rises through zero with an ε₂ under 2, or under 5 if that zero is sharp. The strongest peak of energy loss can lie far higher."], "values": {"unscreened_plasma_energy_of_free_electrons_eV": 2.27, "least_unscreened_plasma_energy_over_polarisations_eV": 1.97, "polarisation_of_plasmon_and_onset": "along c", "lowest_plasmon_eV": 7.74, "interband_onset_eV": null, "reflectance_percent": {"450 nm": 57, "550 nm": 56, "633 nm": 55, "650 nm": 55}, "permittivity_at_633_nm": {"ε1": -4.8, "ε2": 12}, "interband_ε2": {"0.5 eV": 55, "0.75 eV": 42, "1 eV": 32, "1.25 eV": 19, "1.5 eV": 16, "2 eV": 11, "3 eV": 3.9, "5 eV": 3.2}, "plasmonic_quality_−ε1/ε2_at_633_nm": 0.4, "colour_CIELAB": {"L*": 79, "a*": 0, "b*": 0, "C*": 0}, "sunlight_absorbed_by_an_opaque_piece_percent": 42, "daylight_through_a_10_nm_film_percent": 39, "width_of_hyperbolic_range_eV": 0.0, "absorption_of_a_small_sphere_in_water_um2_per_um3": {"400 to 700 nm": 39, "700 to 1350 nm": 7.9}, "mean_interband_ε2_from_800_to_2500_nm": 31}, "structure": {"cell": {"a": 5.855, "c": 5.477}, "sites": [["Ba", "1a", 0, 0, 0], ["Ca", "2e", 0, 0.5, 0.5], ["Y", "1c", 0.5, 0.5, 0], ["Pd", "1d", 0.5, 0.5, 0.5]], "relaxed_in": "r²SCAN", "starting_structure": "a calculated one from the Alexandria database"}, "ground_state": {"method": "r²SCAN", "program": "dft", "energy_above_hull_meV_per_atom": 91, "magnetic_order": "none"}, "notes_on_the_results": {"notes": ["The free electrons' plasma energy is 2.27 eV (2.0 across c and 2.8 along c). The plasmon is given for light polarised along c, where the crystal conducts best. That polarisation's ε₁ first rises through zero at 0.40 eV, but with an ε₂ of 47 that is too damped to count as a plasmon. The lowest zero that is sharp, or has little loss, is the plasmon at 7.74 eV. By axis, the lowest plasmons are: 7.38 eV (a zero at 0.22 eV is too damped) across c and 7.74 eV (a zero at 0.40 eV is too damped) along c.", "Up to 8 eV, the mean ε₂ of the transitions between bands has a local peak of 3.7 at 5.9 eV. For light polarised along c, the ε₂ of the transitions between bands is already over 1 at 0.3 eV, the lowest energy that is looked at, so no onset is given. A clear window, in which it stays under 1 just above the plasmon, is looked for only where the plasmon lies under 5 eV.", "At 633 nm, depending on the polarisation, it reflects 58% across c and 48% along c, a contrast of 10 points.", "Between 0.5 and 5 eV, a small sphere of it in water absorbs with its most prominent peak at 3.64 eV, where its cross-section for each volume is 93 μm² per μm³ and ε is −1.8 + 2.9i for the polarisation that absorbs most. The sphere's plasmon needs ε₁ near −3.5 and a small ε₂.", "From 4.15 eV to 5.87 eV, ε₁ is negative for one polarisation and positive for another, and that is the widest of several such stretches. But to count as hyperbolic it has to be larger in size than ε₂ in both, and no such range is 0.05 eV wide. Within that stretch it comes nearest at 5.64 eV, where ε is 0.90 + 2.9i across c and −1.1 + 2.6i along c."]}, "run_times": {"this_property": ["r²SCAN single point with independent-particle optics (5 atoms, 320 k-points, 80-point k-mesh for the optics, 105 bands, k·p interpolation between the k-points): 41 s on 4 vCPUs (AMD EPYC)."]}}